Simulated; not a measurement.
{"property": "capture of carriers at a defect's level", "host": "α-Al₂O₃", "formula": "Al2O3", "space_group": "R-3c", "defect": "Ca on a site of Al next to Ga on a site of Al", "symbol": "Ca_Al–Ga_Al", "level": "(-2/-3)", "series": ["Capture at the levels of Ca_Al–Ga_Al in α-Al₂O₃", "Capture at the (-2/-3) level of Ca_Al in α-Al₂O₃, alone and with a neighbouring defect", "Capture at the (-2/-3) level of Ga_Al in α-Al₂O₃, alone and with a neighbouring defect"], "method": "Every value is calculated by DFT, and not measured, in our plane-wave PAW DFT code. Each is under its method's name: the screened hybrid HSE06; DD-r²SCAN, which is r²SCAN with a share of 1/ε∞ = 0.322 of unscreened exact exchange; the middle-range hybrid HISS; or plain r²SCAN, whose gap is too narrow. The cell has 190 sites, on r²SCAN's lattice, with one mean-value k-point and smooth cutoffs centred on 510 eV (HSE06 and HISS) and 540 eV (DD-r²SCAN and r²SCAN). Each charge's start came from a search of many sites, shapes and spins in r²SCAN and HSE06, on an earlier build. HSE06 relaxed those starts. To find two states that a downhill path joins, one charge's structure is then given the other charge and relaxed. Each method relaxed both states at those spins, and followed each along the line through the minima, with closed shells kept unpolarised. Lower electronic states were searched for at both minima's structures, and not at the other points. The points take a looser SCF tolerance than the default, which moved a test's energy by under 0.2 meV. Where the carrier leaves its orbital on the defect, the difference of the two curves is extended as a straight line. Levels have Kumagai and Oba's correction (Phys. Rev. B 89, 195205), and count from that method's own band edges. The ions beyond the cell are added, as a second vibration that a point charge displaces, to the relaxation energies, Huang–Rhys factors, light, barriers and cross-sections. Cross-sections follow Alkauskas, Yan and Van de Walle (Phys. Rev. B 90, 075202), on each method's anharmonic curves. All take HSE06's electron–phonon coupling with the bands within 26 meV of the edge, uncorrected for the cell's charge, and a point charge's Sommerfeld factor at HSE06's harmonic mean mass. That analysis is by our own code. There is no spin–orbit coupling, dispersion term, vibrational entropy or narrowing of the gap by vibrations.", "lab_check": {"result": "This kind missed most of the marks that were set before it was compared with measurements. Only its levels passed. The figures are HSE06's, mostly for Si, Ge and GaN, and no gate oxide or silicon nitride was checked.", "levels": "Passed in HSE06 and DD-r²SCAN, and missed in the other two. 55 of 57 were found, and missed by 0.13 eV on average (10% of the gap), and by up to 0.67. DD-r²SCAN's missed by 0.13, HISS's by 0.18 and r²SCAN's by 0.28. Differences within a host missed by 0.14 eV, which is 90% of their mean size, though those over 0.2 eV had the right sign in 93% of pairs. The only three in oxides (Ga₂O₃ and ZnO) were all about 0.4 eV too shallow (34 to 71% of their depth). HSE06's gaps of GaN and AlN are 8% too narrow, and the other hybrids' 5 to 16% too wide. Oxides' gaps may be further off.", "relaxation_energies": "Missed. 20 were too large by 0.17 eV on average (53% of the measured mean), as an offset and not a factor, and the other hybrids' were larger still. In GaN about 0.07 eV of that comes from how the measured ones are defined. Changes within a host were good to 28%, and those over 0.1 eV had the right sign in 96% of pairs. Ten phonon energies were 37% too low, largely as they leave out the ions beyond the cell.", "light": "Missed. All 16 energies were too low, by 0.45 eV on average (17%; DD-r²SCAN's missed by 12% and HISS's by 11%) and by up to 1.3 in ZnO, though changes over 0.2 eV within a host all had the right sign. Ten widths in GaN were within 11% on average, but their order was unreliable.", "cross_sections": "Missed badly. 30 of 44 got a value. The 16 that release under three times their relaxation energy were off by a median factor of 10, and by up to 10⁵. The other 14 were off by a median factor of about 6,000, and by up to 10¹⁰ or more, nearly all too low, as were all 7 at attractive centres.", "barriers": "Missed. The cross-sections' own had a value for only 11, which missed by 0.02 eV on average, or as much as their size. Of the 16 classical barriers on the curves, 8 were under 0.1 eV, and the rest were 0.12 to 2.3 eV. So a high barrier or a small cross-section here doesn't show that the real capture is slow."}, "known_error": "A random sample, of 69 levels of 25 defects, was repeated in HSE06 in a cell about twice as large, at one k-point. In gaps over 2 eV the levels moved by 0.3% of the gap on average, the relaxation energies by 1.5% of their mean and the barriers by 5% of theirs. In narrower gaps those were 1.3%, 7% and 27%, the last mostly in a few cases. Cross-sections typically moved under twofold, but at worst by over 10⁵ (in Ge). By the later, fuller set of those repeats, about one in nine distances between the minima, and one in seven Huang–Rhys factors, moved by 10% or more. Searching 26 crossings in all coordinates changed their barriers by about 20% of their mean, and lowered 5 by over 0.1 eV. In a small cell, VASP's HSE06 repeated 172 sums of the two relaxation energies to 0.3% of their mean in the wider gaps, and to 0.5% in the narrower. In one more it ended in another electronic state, and was 55% higher. A barrier that rests on an extended curve is rough. Searching 61 defects again, with three times the random moves, found a lower state at 7 of their 183 stable charges (4%).", "definitions": "Q is the mass-weighted distance along the straight line from the higher charge's minimum (x = 0) to the lower's (x = 1). A charge's relaxation energy is its energy at the other's structure above its own minimum. Its phonon energy is from the cell's curvature along Q about that minimum, and its Huang–Rhys factor counts the phonons in its relaxation. A barrier on the curves is the least classical energy at which the two states meet, with the carrier at its band's edge. Tunnelling or a crossing off the line can make a real activation energy far lower, and a repulsive centre's field adds to it. Marcus's is (released − λ)²/4λ, for the mean relaxation energy λ, where the two are within twofold. A capture is inverted if it releases more than the final charge's relaxation energy. Light's energies are vertical ones, between the level and that band's edge. They're given where they lie in the gap and both charges keep the carrier on the defect, and don't show that it glows. A width is at half height, for a Gaussian. It takes one vibration along the line for all those in the cell, and so is narrower than they would give wherever soft and stiff ones both take part. A cross-section is for direct capture by many phonons alone, into one final structure, and is the coefficient over √(3kT/m), with the density-of-states mass. It leaves out capture through excited or hydrogen-like states, other vibrations, Auger capture and light, so a real one can be far larger. The carrier is taken to be in its band, though many oxides trap holes by themselves. A host's atom between the sites, with an empty site beside it, has sometimes just swung aside by about 1 Å, with its bonds whole. A small v is a vacancy.", "notes_with_values_in_HSE06_unless_they_name_another_method": ["Some of these results are doubtful; see the notes after them."], "band_gap_eV": {"HSE06": 8.11, "DD-r²SCAN": 10.15, "HISS": 9.45, "r²SCAN": 7.15}, "level_above_valence_band_eV": {"HSE06": 7.41, "DD-r²SCAN": 8.65, "HISS": 8.14, "r²SCAN": 6.68}, "distance_between_the_minima_u½Å": {"HSE06": 3.21, "DD-r²SCAN": 3.22, "HISS": 3.14, "r²SCAN": 3.22}, "longest_move_of_an_atom_Å": {"HSE06": 0.32, "DD-r²SCAN": 0.32, "HISS": 0.31, "r²SCAN": 0.32}, "part_of_each_relaxation_energy_from_ions_beyond_the_cell_eV": 0.39, "states": [{"charge": -2, "net_spin_μB": 1, "structure_in_HSE06": "One Ca lies on a 6-fold site of Al, with 6 O at 2.08 to 2.30 Å. One Ga lies on a 6-fold site of Al, with 6 O at 1.93 to 2.32 Å. Those two atoms are 3.43 Å apart.", "relaxation_energy_eV": {"HSE06": 1.75, "DD-r²SCAN": 1.84, "HISS": 1.87, "r²SCAN": 1.71}, "phonon_energy_meV": {"HSE06": 33, "DD-r²SCAN": 35, "HISS": 36, "r²SCAN": 32}, "Huang_Rhys_factor": {"HSE06": 45.0, "DD-r²SCAN": 45.0, "HISS": 45.0, "r²SCAN": 44.0}}, {"charge": -3, "net_spin_μB": 0, "structure_in_HSE06": "One Ca lies on a 6-fold site of Al, with 6 O at 2.09 to 2.31 Å. One Ga lies 0.61 Å from a 6-fold site of Al, with 6 O at 2.05 to 2.61 Å. Those two atoms are 3.15 Å apart.", "relaxation_is_a_rough_one_from_an_extended_curve_in": "r²SCAN", "relaxation_energy_eV": {"HSE06": 1.61, "DD-r²SCAN": 1.82, "HISS": 1.86, "r²SCAN": 1.55}, "phonon_energy_meV": {"HSE06": 34, "DD-r²SCAN": 35, "HISS": 36, "r²SCAN": 33}, "Huang_Rhys_factor": {"HSE06": 40.0, "DD-r²SCAN": 45.0, "HISS": 45.0, "r²SCAN": 38.0}}], "electron_capture": {"reaction": "Ca_Al–Ga_Al(-2) + e⁻ → Ca_Al–Ga_Al(-3)", "centre": "repulsive", "energy_released_eV": {"HSE06": 0.71, "DD-r²SCAN": 1.49, "HISS": 1.31, "r²SCAN": 0.47}, "barrier_on_the_curves_eV": {"DD-r²SCAN": 0.02, "HISS": 0.05}, "Marcus's_barrier_eV": {"HSE06": 0.14, "DD-r²SCAN": 0.02, "HISS": 0.04, "r²SCAN": 0.21}, "absorbed_light_that_frees_the_carrier_eV": {"HSE06": 2.46, "DD-r²SCAN": 3.34, "HISS": 3.17, "r²SCAN": 2.18}, "direct_multiphonon_cross_section_at_300_K_cm²": {"HSE06": 1.6e-19, "DD-r²SCAN": 1.8e-17, "HISS": 6e-18, "r²SCAN": 1.6e-20}, "its_range_among_the_hybrids_in_decades": 2.1, "in_HSE06": {"coupling_eV_per_u½Å": 0.12, "coupling_taken_at": "Ca_Al–Ga_Al(-3)", "Sommerfeld_factor_at_300_K": 0.00023, "coefficient_at_300_K_cm³_per_s": 3e-12, "cross_section_cm²": {"150 K": 1.9e-21, "450 K": 1.5e-18}, "its_activation_energy_near_300_K_eV": 0.15}}, "hole_capture": {"reaction": "Ca_Al–Ga_Al(-3) + h⁺ → Ca_Al–Ga_Al(-2)", "centre": "attractive", "energy_released_eV": {"HSE06": 7.41, "DD-r²SCAN": 8.65, "HISS": 8.14, "r²SCAN": 6.68}, "barrier_on_the_curves_eV": {"HSE06": "over 2.5", "DD-r²SCAN": "over 2.5", "HISS": "over 2.5", "r²SCAN": "over 2.5"}, "Marcus's_barrier_eV": {"HSE06": "over 2.5", "DD-r²SCAN": "over 2.5", "HISS": "over 2.5", "r²SCAN": "over 2.5"}, "emitted_light_eV": {"HSE06": 5.66, "DD-r²SCAN": 6.81, "HISS": 6.27, "r²SCAN": 4.97}, "its_width_at_0_K_eV": {"HSE06": 0.69, "DD-r²SCAN": 0.7, "HISS": 0.71, "r²SCAN": 0.68}, "doubts_on_the_cross_section": "In HSE06 the capture releases over three times its relaxation energy, where one vibration gives far too little, and other routes usually take over. An attractive centre often captures much faster through its hydrogen-like states.", "direct_multiphonon_cross_section_at_300_K_cm²": {"HSE06": "under 1e-24", "DD-r²SCAN": "under 1e-24", "HISS": "under 1e-24", "r²SCAN": "under 1e-24"}, "in_HSE06": {"coupling_eV_per_u½Å": 0.019, "coupling_taken_at": "Ca_Al–Ga_Al(-2)", "Sommerfeld_factor_at_300_K": 46.0}}, "agreement_between_methods": {"the_level_lies": {"in the gap's upper half": "HSE06, DD-r²SCAN, HISS and r²SCAN"}, "the_lower_barrier_on_the_curves_is": {"the electron's": "HSE06, DD-r²SCAN, HISS and r²SCAN"}, "the_electron's_capture_is": {"not inverted": "HSE06, DD-r²SCAN, HISS and r²SCAN"}, "the_hole's_capture_is": {"inverted": "HSE06, DD-r²SCAN, HISS and r²SCAN"}, "range_of_λ_among_the_hybrids_as_percent_of_its_mean": 10}, "atoms_in_HSE06": {"orbital_that_takes_the_carrier": "By Löwdin's projections at x = 0.5 and one k-point, which can make like atoms differ, it has 48% on Ga1 (mostly s), 10% on O1 (mostly p), 10% on O3 (mostly p) and 8% on O2 (mostly p), and 2% on the half of the atoms that is furthest from the defect.", "bonds_and_near_distances_that_change_most_Å_from_-2_to_-3": ["O11–Ga1 2.320 → 2.610", "O7–Ga1 2.261 → 2.544", "O8–Ga1 2.265 → 2.532", "O1–Ga1 1.926 → 2.054", "O3–Ga1 2.070 → 2.193", "O2–Ga1 2.005 → 2.103"], "columns": "atom | place at x = 0, in Å from the defect's middle | move to x = 1, in Å | moments at x = 0 and 1, in μB | Bader charges likewise", "nearest_atoms": ["Ca1 | 0.00 1.35 1.06 | -0.02 -0.02 -0.06 | 0.01 0.00 | 1.53 1.53", "Ga1 | 0.00 -1.35 -1.06 | 0.00 0.05 0.31 | 0.40 0.00 | 1.44 0.84", "O1 | -0.97 0.26 -0.62 | -0.16 0.17 -0.07 | 0.11 0.00 | -1.59 -1.64", "O2 | -1.04 -2.96 -0.47 | -0.07 -0.11 -0.01 | 0.10 0.00 | -1.66 -1.69", "O3 | 1.97 -1.56 -0.48 | 0.18 -0.01 -0.01 | 0.12 0.00 | -1.67 -1.71", "O4 | 0.90 3.11 1.71 | -0.01 -0.02 -0.01 | 0.00 0.00 | -1.68 -1.68", "O5 | -1.96 1.23 1.73 | 0.00 0.00 0.00 | 0.00 0.00 | -1.68 -1.69", "O6 | 1.13 -0.29 1.70 | 0.02 0.03 0.02 | 0.01 0.00 | -1.69 -1.70", "O7 | -1.50 -1.44 -2.75 | -0.02 0.01 -0.03 | 0.02 0.00 | -1.69 -1.70", "O8 | 0.75 -0.06 -2.76 | 0.01 0.03 -0.04 | 0.04 0.00 | -1.68 -1.70", "O9 | 1.57 1.29 -0.60 | 0.01 0.00 -0.01 | 0.00 0.00 | -1.70 -1.70", "O10 | -0.69 2.76 -0.62 | 0.02 0.05 -0.03 | 0.00 0.00 | -1.69 -1.69", "O11 | 0.81 -2.71 -2.75 | 0.00 -0.01 -0.02 | 0.04 0.00 | -1.69 -1.71"]}, "curves_in_HSE06": {"columns": "x | Q in u½Å | the cell's energy in eV above its own minimum, of Ca_Al–Ga_Al(-2) | of Ca_Al–Ga_Al(-3). Brackets mark a point that the curve leaves out, as one charge's electrons are changing their state there or before it, and a dash one that wasn't obtained.", "points": ["-2.01 | -6.45 | (3.825) | –", "-1.24 | -3.98 | (1.183) | (2.927)", "-0.68 | -2.19 | 0.537 | (2.269)", "-0.32 | -1.02 | 0.134 | (1.788)", "0.00 | 0.00 | 0.000 | 1.215", "0.25 | 0.80 | 0.086 | 0.740", "0.50 | 1.60 | 0.344 | 0.343", "0.75 | 2.41 | 0.769 | 0.088", "1.00 | 3.21 | 1.356 | 0.000", "1.32 | 4.23 | 2.315 | 0.143", "1.65 | 5.30 | 3.554 | 0.596", "2.00 | 6.42 | 5.077 | 1.392", "2.38 | 7.64 | 6.932 | 2.588"]}, "host_crystal": {"primitive_cell_Å": ["-4.7596 0.0000 0.0000", "2.3798 -4.1219 0.0000", "-2.3798 1.3740 4.3321"], "supercell_matrix": [[-2, -3, -1], [0, 2, -1], [3, 0, -1]], "nearest_image_Å": 12.7, "means_over_directions_in_r²SCAN": {"optical_permittivity": 3.1, "static_permittivity": 10.1, "mean_longitudinal_optical_phonon_meV": 108}, "masses_of_one_band_and_valley_in_HSE06": {"electron": {"density_of_states": 0.38, "harmonic_mean": 0.38}, "hole": {"density_of_states": 2.1, "harmonic_mean": 0.9}}}, "notes_on_the_results": {"notes_with_values_in_HSE06_unless_they_name_another_method": ["Ca_Al–Ga_Al(-2) is never the lowest charge (a negative U), by at least 0.36 eV: -1 and -3 are equal at 7.77 eV from the valence band's edge.", "In the search for starts this pair at -2 and -3 lay above its separated parts at every Fermi level, so there it isn't bound, and would last only while they can't move."]}, "run_times": ["HSE06 relaxation and search for lower electronic states in our DFT code, 3 runs (190 atoms): 22 to 25 s each on one H100.", "HSE06 in our DFT code: both charges' relaxations, the points of both curves, and the searches for lower electronic states (190 atoms): 138 s on one H100.", "HSE06 relaxation of the perfect supercell, and band edges in the primitive cell, in our DFT code (190 atoms): 22 s on one H200.", "HSE06 electron–phonon couplings with the band edges in our DFT code (190 atoms): 106 s on one H100.", "DD-r²SCAN in our DFT code: both charges' relaxations, the points of both curves, and the searches for lower electronic states (190 atoms): 186 s on one H100.", "DD-r²SCAN relaxation of the perfect supercell, and band edges in the primitive cell, in our DFT code (190 atoms): 14 s on one H200.", "HISS in our DFT code: both charges' relaxations, the points of both curves, and the searches for lower electronic states (190 atoms): 189 s on one H100.", "HISS relaxation of the perfect supercell, and band edges in the primitive cell, in our DFT code (190 atoms): 28 s on one H200.", "r²SCAN in our DFT code: both charges' relaxations, the points of both curves, and the searches for lower electronic states (190 atoms): 648 s on 32 vCPUs (AMD EPYC 9755).", "r²SCAN relaxation of the perfect supercell, and band edges in the primitive cell, in our DFT code (190 atoms): 12 s on 32 vCPUs (AMD EPYC)."]}